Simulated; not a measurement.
{"formula": "K2CdPdO4", "space_group": "P2/m", "property": "orbital make-up of the electronic states", "method": {"name": "r²SCAN, with Löwdin's projections of the states", "program": "our DFT code", "known_error": "In our tests on 61 crystals, our DFT code and VASP agreed within 0.05 eV on a centre and 1 point on a share nine times in ten, but another choice of orbitals often changes a share by 10 to 60% of itself, and typically moves a centre by 0.1 eV, or by 0.3 for an early metal's d and 0.7 for a metal's p."}, "notes": ["Our DFT code projects the states on free atoms' orbitals, made orthogonal by Löwdin's method, and our own script averages over energy, so counts and shares are approximate.", "A shell's centre is the mean energy of the middle 80% of its filled states, over all its element's atoms, and its marks are the means around their 10% and 90% points. Its count includes its share of the bonds, so a formally empty shell has one too.", "What a shell has below the lowest energy that is counted, as in the 2s bands of N, O and F, is left out, so its count can be short.", "In our tests against measurement (in arXiv:1505.05245 and arXiv:2007.11150), r²SCAN put the d states of Zn and Cd 1.6 to 3.2 eV too high.", "Energies are from the valence-band top, and states are counted down to −12 eV, or −17 for K 3p and Cd 4d. A shell may have gaps between its marks, so its centre is a mean and needn't be a level. Weight in a distant band can pull a mark far out, and the centre too.", "The shares of the highest filled and the lowest empty state are means over any states that are degenerate with them. Those within 0.3 eV can differ, since a flatter band nearby can outweigh that state.", "The rest of the states lies in shells that aren't named, such as most elements' outer s, or in no orbital, as between the atoms. Most metals' empty p shells aren't projected on, so their neighbours' counts and shares take in part of that weight.", "The remaining notes are on the crystal's structure and ground state.", "The gap of an oxide of Zn, Cd, In or tetravalent Sn in r²SCAN is often half the real one."], "structure": {"cell": {"a": 5.854, "b": 3.231, "c": 6.232, "beta": 108.53}, "sites": [["K", "1a", 0, 0, 0], ["K", "1e", 0.5, 0.5, 0], ["Cd", "1f", 0, 0.5, 0.5], ["Pd", "1g", 0.5, 0, 0.5], ["O", "2m", 0.2619, 0, 0.6818], ["O", "2n", 0.3081, 0.5, 0.322]], "relaxed_in": "r²SCAN", "starting_structure": "a calculated one from the Alexandria database"}, "values": {"filled_shells": {"K 3p": {"electrons_per_atom": 5.9, "centre_eV": -13.71, "lower_mark_eV": -14.8, "upper_mark_eV": -12.6}, "Cd 4d": {"electrons_per_atom": 9.9, "centre_eV": -7.13, "lower_mark_eV": -7.4, "upper_mark_eV": -5.3}, "Pd 4d": {"electrons_per_atom": 7.9, "centre_eV": -4.25, "lower_mark_eV": -6.2, "upper_mark_eV": -1.6}, "O 2p": {"electrons_per_atom": 5.0, "centre_eV": -2.99, "lower_mark_eV": -5.9, "upper_mark_eV": -1.0}}, "shares_within_0.3_eV_of_the_valence_band_top_percent": {"O 2p": 81, "Pd 4d": 9, "Cd 4d": 8, "the rest": 2}, "shares_within_0.3_eV_of_the_conduction_band_bottom_percent": {"O 2p": 47, "Pd 4d": 44, "the rest": 9}, "shares_of_the_highest_filled_state_percent": {"O 2p": 82, "Pd 4d": 9, "Cd 4d": 8, "the rest": 1}, "shares_of_the_lowest_empty_state_percent": {"Pd 4d": 46, "O 2p": 45, "the rest": 9}}, "ground_state": {"method": "r²SCAN", "program": "our DFT code", "energy_above_hull_meV_per_atom": 25, "magnetic_order": "none"}, "notes_on_the_results": {"notes": ["The highest energy at which K 3p holds most of the states is −12.48 eV, and the next band begins 4.85 eV above that."]}, "run_times": {"this_property": ["Our DFT code, r²SCAN single point with density of states (8 atoms, 270 k-points, 1,700-point k-mesh for the density of states): 21 s on 16 vCPUs (Intel Xeon)."]}}